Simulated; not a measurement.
{"formula": "BaYAuS3", "space_group": "Cmcm", "property": "spin–orbit splittings at the band edges", "method": {"name": "r²SCAN with spin–orbit coupling", "program": "dft", "known_error": "In our tests on 11 semiconductors with no atom heavier than tellurium, r²SCAN's split-off energies were typically 5% under the measured ones (in Carrier and Wei, arXiv:cond-mat/0403409), while its gaps are usually too narrow, and its spin splittings have had only one test against measurement (Sakano et al., arXiv:1205.3005)."}, "notes": ["The bands, and so the gap, were made self-consistent with spin–orbit coupling, with no atom moved.", "The crystal has an inversion, which with time reversal keeps every level twofold, so no band's spins are split.", "Coordinates of k are in the reciprocal axes of the conventional cell.", "The remaining notes are on the crystal's structure and ground state.", "The gap in r²SCAN is typically 20 to 30% too narrow, by our tests."], "structure": {"cell": {"a": 4.101, "b": 13.729, "c": 10.342}, "sites": [["Ba", "4c", 0, 0.2541, 0.25], ["Y", "4a", 0, 0, 0], ["Au", "4c", 0, 0.5402, 0.25], ["S", "4c", 0, 0.9248, 0.25], ["S", "8f", 0, 0.3651, 0.5484]], "relaxed_in": "r²SCAN", "starting_structure": "a calculated one from the Open Quantum Materials Database"}, "values": {"r²SCAN_gap_without_the_coupling_eV": 1.95, "r²SCAN_gap_with_the_coupling_eV": 1.93, "valence_top_at": "Γ", "conduction_bottom_at": "zone-boundary point k = (0, 1, 0)", "valence_spin_splitting_meV": 0, "valence_spin_splitting_coefficient_α_eV_Å": 0, "conduction_spin_splitting_meV": 0, "conduction_spin_splitting_coefficient_α_eV_Å": 0}, "ground_state": {"method": "r²SCAN", "program": "dft", "energy_above_hull_meV_per_atom": 72, "magnetic_order": "none"}, "notes_on_the_results": {"notes": ["Without the coupling, the valence edge at Γ has three levels within 224 meV. With it, the second pair of levels there lies 117 meV lower than the first, and the third 243 meV lower. The closest fit to one threefold level has a split-off energy of 82 meV. That doesn't count as a value, since unrelated levels can fit an energy so far under their spread by chance.", "Without the coupling, the conduction edge isn't a threefold level that lies clear of the other bands, so it gets no split-off energy.", "The remaining notes are on the crystal's structure and ground state.", "The crystal's relaxation began in space group Pnma with 24 atoms in the primitive cell, and ended within 0.03 Å of the higher symmetry of space group Cmcm."]}, "run_times": {"this_property": ["r²SCAN+SOC single point with band energies (12 atoms, 48 k-points, with a search for the band edges over many further k-points): 31 s on 16 vCPUs (Intel Xeon)."]}}